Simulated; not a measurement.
{"formula": "Th3Bi4", "space_group": "I-43d", "property": "lattice thermal conductivity", "of": {"temperature_K": 300}, "method": {"name": "the phonons' Boltzmann equation with three-phonon, four-phonon and isotope scattering, and wave-like tunnelling between branches, on forces from r²SCAN+rVV10", "program": "The DFT code, phono3py 4.13 and FourPhonon 1.3, with our own scripts for the force constants", "known_error": "In our test of r²SCAN near 300 K on 44 crystals that are bonded in three dimensions, it lay typically 13% above single crystals' measured values and 50% above polycrystals', and one in ten was off by a factor of 2."}, "notes": ["The conductivity is a mean over directions, for the perfect lattice as it is at 0 K, whether or not that survives to this temperature.", "The force constants were fitted to the forces in 56 randomly displaced supercells, without the long-range forces of Born charges, for which the crystal's gap in r²SCAN+rVV10 is too narrow.", "The strongest bonds set the cubic forces' share, which says little of a loosely held atom.", "The carriers' medians are weighted by the heat that each mode carries, and that of the free path needn't be the product of the other two. These medians follow whichever modes still carry the heat, so more scattering can raise them.", "Branches are counted from the lowest at each wavevector.", "The phonons' mesh has 729 wavevectors, and a listed mode's share of the heat is that of all its equivalent wavevectors together. The modes nearest Γ also stand for the longer waves that the mesh misses, so their shares, and those of the lowest frequencies, depend on the mesh.", "Tunnelling between branches is in the conductivity, and is left out of the shares of the heat and of the medians.", "Wavevectors q are in the reciprocal axes of the conventional cell.", "The vibrations are calculated without spin–orbit coupling, which can shift them with such heavy atoms.", "The remaining notes are on the crystal's structure and ground state.", "Without spin–orbit coupling, the gap in r²SCAN+rVV10 of a compound of Pb, Bi or Po can be far wider than the real one, as it is in PbTe and Bi₂Te₃.", "With spin–orbit coupling a gap in r²SCAN+rVV10 is usually too narrow, so it needn't be nearer the real one than the gap without."], "structure": {"cell": {"a": 9.616}, "sites": [["Th", "12a", 0.375, 0, 0.25], ["Bi", "16c", 0.0791, 0.0791, 0.0791]], "relaxed_in": "r²SCAN+rVV10", "starting_structure": "a calculated one from the Materials Project"}, "values": {"conductivity_W_per_m_K": 2.4, "isotopically_pure_conductivity_W_per_m_K": 2.4, "conductivity_in_100_nm_grains_W_per_m_K": 1.8, "frequency_below_which_heat_is_carried_in_100_nm_grains_cm-1": {"50%": 48, "90%": 96}, "percent_of_heat_by_the_lowest_three_branches_in_100_nm_grains": 49, "lattice_thermal_diffusivity_mm2_per_s": 1.9, "isochoric_heat_capacity_MJ_per_m3_K": 1.28, "heat_carriers": {"median_free_path_nm": 20, "median_speed_km_per_s": 1.6, "median_lifetime_ps": 15, "percent_of_heat_capacity_that_carries_half_the_heat": 2.3}, "frequency_below_which_heat_is_carried_cm-1": {"50%": 41, "90%": 93}, "percent_of_heat_by_frequency_cm-1": {"0 to 20": 21, "20 to 40": 27, "40 to 60": 21, "60 to 80": 15, "80 to 100": 11, "100 to 120": 5}, "percent_of_heat_by_branch": {"1": 19, "2": 15, "3": 26, "4": 2, "5": 2, "6": 1, "7 to 42": 36}, "modes_that_carry_the_most_heat": [{"branch": 3, "at": "q = (1/9, 1/9, 0)", "equivalent_wavevectors": 12, "frequency_cm-1": 18, "speed_km_per_s": 3.3, "lifetime_ps": 56, "percent_of_heat": 7.6}, {"branch": 3, "at": "q = (2/9, 1/9, 1/9)", "equivalent_wavevectors": 24, "frequency_cm-1": 31, "speed_km_per_s": 3.2, "lifetime_ps": 25, "percent_of_heat": 4.7}, {"branch": 1, "at": "q = (1/9, 1/9, 0)", "equivalent_wavevectors": 12, "frequency_cm-1": 10, "speed_km_per_s": 1.8, "lifetime_ps": 120, "percent_of_heat": 4.5}, {"branch": 3, "at": "q = (1/3, 2/9, 1/9)", "equivalent_wavevectors": 48, "frequency_cm-1": 46, "speed_km_per_s": 2.7, "lifetime_ps": 16, "percent_of_heat": 3.8}, {"branch": 3, "at": "q = (1/3, 1/9, 0)", "equivalent_wavevectors": 24, "frequency_cm-1": 41, "speed_km_per_s": 3.1, "lifetime_ps": 18, "percent_of_heat": 2.8}, {"branch": 2, "at": "q = (1/9, 1/9, 0)", "equivalent_wavevectors": 12, "frequency_cm-1": 11, "speed_km_per_s": 2.0, "lifetime_ps": 52, "percent_of_heat": 2.6}, {"branch": 3, "at": "q = (2/9, 2/9, 0)", "equivalent_wavevectors": 12, "frequency_cm-1": 36, "speed_km_per_s": 3.1, "lifetime_ps": 23, "percent_of_heat": 1.9}, {"branch": 1, "at": "q = (2/9, 1/9, 1/9)", "equivalent_wavevectors": 24, "frequency_cm-1": 17, "speed_km_per_s": 1.8, "lifetime_ps": 32, "percent_of_heat": 1.9}], "heat_capacity_weighted_anharmonic_linewidth_percent_of_frequency": 0.78, "cubic_forces_at_classical_thermal_displacements_percent_of_harmonic": 15, "four_phonon_percent_of_heat_carrying_phonons_scattering": 6, "tunnelling_percent_of_conductivity": 9}, "ground_state": {"method": "r²SCAN+rVV10", "program": "dft", "energy_above_hull_meV_per_atom": 0, "magnetic_order": "none"}, "notes_on_the_results": {"notes": ["The conductivity would be 6% higher without four-phonon scattering, and unchanged in the relaxation-time approximation.", "Our own correction for the longest sound waves, which phono3py's mesh samples poorly, gives 8% of the conductivity.", "The grains' walls are taken to scatter every phonon. The conductivity in grains includes 0.21 W/(m K) of tunnelling, which was calculated again with the walls' scattering added to the modes' widths.", "Tunnelling isn't calculated again for the mean values without four-phonon scattering and with one isotope of each element, but is held at 0.21 W/(m K).", "By the fitted force constants, the lowest optical mode at Γ is 57 cm⁻¹, with 63% of its kinetic energy on Bi and 37% on Th; and the lowest mode of the waves that double the cell, at N, is 39 cm⁻¹, moving the atoms mostly across the wavevector, with 54% of its kinetic energy on Bi and 46% on Th. Under 40 cm⁻¹ the fit can be off by tens of cm⁻¹, and can hide a weak instability. A mode can be low because its atoms are heavy, so these shares needn't show which atom is held most loosely.", "A separate calculation of its harmonic spectrum, by frozen waves, found no imaginary mode at its own wavevectors.", "The remaining notes are on the crystal's structure and ground state.", "Spin–orbit coupling takes the ground state's density of states at the Fermi level from 0.00 to 0.03 per eV per atom."]}, "run_times": {"this_property": ["Drawing of randomly displaced supercells: 1 s on 4 vCPUs (AMD EPYC).", "r²SCAN+rVV10 single point, 60 runs: from 27 s (42 atoms, 18 k-points) to 4.8 min (70 atoms, 36 k-points) on 16 vCPUs (AMD EPYC), summing to 78 min.", "phono3py and FourPhonon, phonon Boltzmann transport with three-phonon scattering and randomly sampled four-phonon processes, after a fit of force constants to given forces (14 atoms, 729 three-phonon q-points): 2.0 min on 16 vCPUs (AMD EPYC).", "Together these used 21 vCPU-hours."]}}